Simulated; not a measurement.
{"material": "amorphous B₆₈Y₁₇P₁₅ oxide", "nominal_atomic_percent": {"B": 25.66, "O": 62.26, "P": 5.66, "Y": 6.42}, "how_its_cells_were_made": "The learned potential PET-MAD-S 1.6 cooled 6 melts of about 101 atoms (starting temperature 2800 to 3200 K) at 76 to 88 K/ps, with its pressure corrected to DFT's, to 45% of their starting temperature, and then to 300 K in a few ps. VASP, in r²SCAN+rVV10 without spin, then relaxed each glass's atoms and volume at 0 K. Springs kept the hot anions from pairing. So fast a quench leaves more disorder than a real glass has, and the composition may really crystallise or unmix.", "caution": "Some of these results are doubtful; see the notes after them.", "cell": "Number 6 of 6. One cell's values scatter about the glass's.", "atoms_in_the_cell": {"B": 26, "O": 62, "P": 5, "Y": 7}, "structure": {"method": "A learned potential's quench, last relaxed in r²SCAN+rVV10 by our DFT code.", "cubic_cell_side_angstrom": 10.842, "positions_angstrom": {"B": [[5.47, 2.59, 1.43], [10.63, 5.33, 1.34], [0.99, 6.96, 7.37], [5.66, 5.85, 8.71], [4.97, 4.47, 10.66], [0.68, 7.16, 4.94], [9.95, 8.84, 4.2], [9.81, 7.2, 8.64], [2.01, 2.62, 0.62], [10.4, 2.48, 8.63], [7.53, 5.33, 7.24], [1.84, 2.67, 3.13], [9.36, 6.33, 10.6], [7.96, 5.65, 4.76], [0.57, 4.34, 7.09], [2.71, 4.6, 10.15], [8.47, 3.04, 7.49], [9.63, 4.12, 3.16], [4.31, 7.91, 10.55], [5.59, 1.62, 6.43], [2.19, 3.89, 5.36], [1.83, 8.89, 2.78], [9.24, 9.49, 8.17], [3.13, 6.24, 8.36], [9.38, 1.52, 5.73], [4.55, 3.87, 5.99]], "O": [[1.0, 3.69, 5.94], [2.4, 9.18, 3.96], [3.09, 8.01, 10.25], [8.75, 10.25, 9.11], [0.75, 9.55, 2.18], [0.31, 7.48, 8.59], [5.92, 9.32, 8.55], [2.24, 3.17, 1.85], [5.85, 5.03, 9.78], [5.62, 9.95, 2.77], [8.86, 9.28, 3.56], [0.16, 3.58, 8.14], [5.54, 7.74, 10.79], [0.31, 1.55, 9.28], [9.36, 2.84, 2.96], [4.89, 2.78, 6.7], [8.72, 2.68, 6.17], [9.05, 2.34, 8.5], [2.44, 5.26, 9.01], [0.47, 5.66, 7.09], [6.84, 6.28, 4.19], [7.62, 4.06, 7.72], [5.22, 1.2, 1.39], [10.7, 9.92, 4.84], [4.48, 6.36, 8.32], [3.74, 5.07, 0.15], [5.54, 4.54, 5.24], [10.42, 7.57, 4.19], [1.67, 1.31, 0.48], [0.83, 10.13, 10.11], [6.7, 6.2, 7.87], [2.42, 3.59, 4.03], [2.27, 7.79, 2.04], [0.91, 5.87, 0.82], [1.74, 10.4, 6.51], [5.71, 0.76, 7.51], [9.33, 6.04, 9.25], [9.42, 7.66, 0.1], [10.09, 0.8, 0.62], [8.88, 8.1, 8.19], [10.59, 1.12, 6.28], [3.28, 4.35, 6.06], [8.68, 4.84, 3.93], [10.26, 9.77, 7.28], [1.08, 1.65, 3.38], [1.63, 6.35, 4.47], [6.87, 10.35, 0.59], [7.45, 9.96, 6.63], [8.8, 0.91, 4.7], [10.72, 4.78, 2.62], [5.08, 9.63, 6.13], [2.1, 3.41, 10.36], [4.58, 5.72, 3.17], [2.44, 7.08, 7.55], [9.42, 5.33, 0.7], [8.21, 5.7, 6.09], [7.38, 0.79, 2.66], [5.94, 3.21, 2.5], [0.78, 7.79, 6.17], [6.1, 1.35, 5.22], [5.2, 3.22, 0.24], [4.7, 6.98, 5.36]], "P": [[5.31, 5.97, 4.45], [6.06, 10.06, 7.26], [0.28, 10.46, 6.25], [0.43, 0.66, 10.54], [6.25, 0.1, 1.82]], "Y": [[7.46, 8.82, 10.11], [0.98, 8.18, 0.26], [7.35, 2.69, 3.94], [7.03, 10.17, 4.48], [2.42, 5.68, 2.57], [3.1, 8.59, 5.81], [10.19, 0.5, 2.8]]}}, "density": {"method": "The volume that VASP's r²SCAN+rVV10 gave after the learned potential's quench.", "known_error": "It was 4% from the measured density (root mean square) in 45 oxide glasses and dense films.", "g_per_cm3": 2.67}, "thermal_conductivity": {"method": "Calculated by the harmonic theory of Allen and Feldman, in r²SCAN+rVV10 without spin, by our plane-wave PAW DFT code. That relaxed the cell's atoms again at its volume, to 0.003 eV/Å, and found its force constants by perturbation theory, at 500 eV and Γ. They were interpolated to 4×4×4 wavevectors, with the long-ranged forces of the Born charges. A mode's diffusivity sums its couplings to the others by the heat flux, and we gave that sum's delta function a Gaussian's standard deviation of 1.7 meV, which is four spacings of the lower half of the modes. The modes have Bose–Einstein statistics, and the structure is frozen at every temperature. Anharmonicity, the long free paths of sound waves, any electrons' heat and a film's interfaces are left out.", "known_error": "It usually reads low, and it failed its check on films. For about 55 bulk oxide glasses at room temperature, it gave a median 0.8 of the measured value, and 0.65 to 1.1 for eight in ten. About a quarter of those were measured as diffusivities, which we multiplied by our own heat capacities. For 19 oxide and nitride films the median was 0.8 too, but that range was 0.5 to 1.6, and it predicted the changes between one laboratory's films no better than assuming none. In–Zn and In–Ga–Zn oxides read 0.45 to 0.75, and no oxide of Hf or Zr could be checked. Other temperatures are nearly unchecked, and the cold values can be much lower still, as Si₃N₄'s was at 100 K.", "cautions": ["Some of these results are doubtful; see the notes after them."], "at_300_k_w_per_m_k": 0.536, "along_x_y_and_z_at_300_k_w_per_m_k": [0.529, 0.535, 0.545], "by_temperature_w_per_m_k": {"100 K": 0.287, "150 K": 0.375, "200 K": 0.441, "250 K": 0.493, "300 K": 0.536, "400 K": 0.604, "500 K": 0.653, "600 K": 0.69}, "notes_on_the_results": {"cautions": ["In this cell, some interpolated modes away from Γ are imaginary, and are left out."]}}, "dielectric_response": {"method": "Perturbation theory in r²SCAN+rVV10 by our DFT code, on a shifted 2×2×2 mesh, with the ions' part from the harmonic modes at Γ. One soft mode can dominate that part in a cell.", "known_error": "These weren't themselves checked against measurements. In 356 oxide cells both constants were a median 2% above those of a method in VASP, whose static constant erred by about 25% against measured oxides. That one was 1.6 to 1.8 times too high for five of nine films with much La or Zr, and only 0.4 to 0.6 of the four highest measured constants, those of Nb₂O₅, SrTa₂O₆, LaLuO₃ and a bismuth borate.", "electronic_dielectric_constant": 2.48, "static_dielectric_constant": 5.58, "mean_born_charges_e": {"B": 2.27, "O": -1.65, "P": 3.62, "Y": 3.59}}, "notes_on_the_results": {"caution": ["In this cell, as last relaxed in r²SCAN+rVV10 by our DFT code, boron has only two neighbours within 2 Å at 1 of 26 sites. The learned potential's fast quench often leaves such atoms, which a real glass needn't have. In r²SCAN+rVV10, cells with them typically have a harmonic mode at 1,800 to 2,100 cm⁻¹, which cells without them lack."]}, "run_times": ["r²SCAN+rVV10 relaxation, perturbation theory with a field and Allen–Feldman sums in our DFT code (100 atoms): 411 s on 16 vCPUs (AMD EPYC)."]}